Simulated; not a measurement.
{"property": "capture of carriers at a defect's level", "host": "4H-SiC", "formula": "SiC", "space_group": "P6_3mc", "defect": "Si on a site of C next to Ti on a site of Si", "symbol": "Si_C–Ti_Si", "level": "(+1/0)", "lies_on": "the quasi-cubic site of C and the quasi-cubic site of Si", "series": ["Capture at the levels of Si_C–Ti_Si in 4H-SiC", "Capture at the (+1/0) level of Si_C in 4H-SiC, alone and with a neighbouring defect", "Capture at the (+1/0) level of Ti_Si in 4H-SiC, alone and with a neighbouring defect"], "method": "Every value is calculated by DFT, and not measured, in our plane-wave PAW DFT code. Each is under its method's name: the screened hybrid HSE06; DD-r²SCAN, which is r²SCAN with a share of 1/ε∞ = 0.151 of unscreened exact exchange; the middle-range hybrid HISS; or plain r²SCAN, whose gap is too narrow. The cell has 160 sites, on r²SCAN's lattice, with a shifted 2×2×2 k-mesh and smooth cutoffs centred on 390 eV (HSE06, DD-r²SCAN, HISS and r²SCAN). Each charge's start came from a search of many sites, shapes and spins in r²SCAN and HSE06, on an earlier build. HSE06 relaxed those starts. To find two states that a downhill path joins, one charge's structure is then given the other charge and relaxed. Each method relaxed both states at those spins, and followed each along the line through the minima, with closed shells kept unpolarised. Lower electronic states were searched for at both minima's structures, and not at the other points. The points take a looser SCF tolerance than the default, which moved a test's energy by under 0.2 meV. Where the carrier leaves its orbital on the defect, the difference of the two curves is extended as a straight line. Levels have Kumagai and Oba's correction (Phys. Rev. B 89, 195205), and count from that method's own band edges. The ions beyond the cell are added, as a second vibration that a point charge displaces, to the relaxation energies, Huang–Rhys factors, light, barriers and cross-sections. Cross-sections follow Alkauskas, Yan and Van de Walle (Phys. Rev. B 90, 075202), on each method's anharmonic curves. All take HSE06's electron–phonon coupling with the bands within 26 meV of the edge, uncorrected for the cell's charge, and a point charge's Sommerfeld factor at HSE06's harmonic mean mass. That analysis is by our own code. There is no spin–orbit coupling, dispersion term, vibrational entropy or narrowing of the gap by vibrations.", "lab_check": {"result": "This kind missed most of the marks that were set before it was compared with measurements. Only its levels passed. The figures are HSE06's, mostly for Si, Ge and GaN, and no gate oxide or silicon nitride was checked.", "levels": "Passed in HSE06 and DD-r²SCAN, and missed in the other two. 55 of 57 were found, and missed by 0.13 eV on average (10% of the gap), and by up to 0.67. DD-r²SCAN's missed by 0.13, HISS's by 0.18 and r²SCAN's by 0.28. Differences within a host missed by 0.14 eV, which is 90% of their mean size, though those over 0.2 eV had the right sign in 93% of pairs. The only three in oxides (Ga₂O₃ and ZnO) were all about 0.4 eV too shallow (34 to 71% of their depth). HSE06's gaps of GaN and AlN are 8% too narrow, and the other hybrids' 5 to 16% too wide. Oxides' gaps may be further off.", "relaxation_energies": "Missed. 20 were too large by 0.17 eV on average (53% of the measured mean), as an offset and not a factor, and the other hybrids' were larger still. In GaN about 0.07 eV of that comes from how the measured ones are defined. Changes within a host were good to 28%, and those over 0.1 eV had the right sign in 96% of pairs. Ten phonon energies were 37% too low, largely as they leave out the ions beyond the cell.", "light": "Missed. All 16 energies were too low, by 0.45 eV on average (17%; DD-r²SCAN's missed by 12% and HISS's by 11%) and by up to 1.3 in ZnO, though changes over 0.2 eV within a host all had the right sign. Ten widths in GaN were within 11% on average, but their order was unreliable.", "cross_sections": "Missed badly. 30 of 44 got a value. The 16 that release under three times their relaxation energy were off by a median factor of 10, and by up to 10⁵. The other 14 were off by a median factor of about 6,000, and by up to 10¹⁰ or more, nearly all too low, as were all 7 at attractive centres.", "barriers": "Missed. The cross-sections' own had a value for only 11, which missed by 0.02 eV on average, or as much as their size. Of the 16 classical barriers on the curves, 8 were under 0.1 eV, and the rest were 0.12 to 2.3 eV. So a high barrier or a small cross-section here doesn't show that the real capture is slow."}, "known_error": "A random sample, of 69 levels of 25 defects, was repeated in HSE06 in a cell about twice as large, at one k-point. In gaps over 2 eV the levels moved by 0.3% of the gap on average, the relaxation energies by 1.5% of their mean and the barriers by 5% of theirs. In narrower gaps those were 1.3%, 7% and 27%, the last mostly in a few cases. Cross-sections typically moved under twofold, but at worst by over 10⁵ (in Ge). By the later, fuller set of those repeats, about one in nine distances between the minima, and one in seven Huang–Rhys factors, moved by 10% or more. Searching 26 crossings in all coordinates changed their barriers by about 20% of their mean, and lowered 5 by over 0.1 eV. In a small cell, VASP's HSE06 repeated 172 sums of the two relaxation energies to 0.3% of their mean in the wider gaps, and to 0.5% in the narrower. In one more it ended in another electronic state, and was 55% higher. A barrier that rests on an extended curve is rough. Searching 61 defects again, with three times the random moves, found a lower state at 7 of their 183 stable charges (4%).", "definitions": "Q is the mass-weighted distance along the straight line from the higher charge's minimum (x = 0) to the lower's (x = 1). A charge's relaxation energy is its energy at the other's structure above its own minimum. Its phonon energy is from the cell's curvature along Q about that minimum, and its Huang–Rhys factor counts the phonons in its relaxation. A barrier on the curves is the least classical energy at which the two states meet, with the carrier at its band's edge. Tunnelling or a crossing off the line can make a real activation energy far lower, and a repulsive centre's field adds to it. Marcus's is (released − λ)²/4λ, for the mean relaxation energy λ, where the two are within twofold. A capture is inverted if it releases more than the final charge's relaxation energy. Light's energies are vertical ones, between the level and that band's edge. They're given where they lie in the gap and both charges keep the carrier on the defect, and don't show that it glows. A width is at half height, for a Gaussian. It takes one vibration along the line for all those in the cell, and so is narrower than they would give wherever soft and stiff ones both take part. A cross-section is for direct capture by many phonons alone, into one final structure, and is the coefficient over √(3kT/m), with the density-of-states mass. It leaves out capture through excited or hydrogen-like states, other vibrations, Auger capture and light, so a real one can be far larger. The carrier is taken to be in its band, though many oxides trap holes by themselves. A host's atom between the sites, with an empty site beside it, has sometimes just swung aside by about 1 Å, with its bonds whole. A small v is a vacancy.", "band_gap_eV": {"HSE06": 3.14, "DD-r²SCAN": 3.5, "HISS": 3.68, "r²SCAN": 2.61}, "level_above_valence_band_eV": {"HSE06": 0.69, "DD-r²SCAN": 0.82, "HISS": 0.9, "r²SCAN": 0.36}, "distance_between_the_minima_u½Å": {"HSE06": 1.04, "DD-r²SCAN": 1.06, "HISS": 1.11, "r²SCAN": 1.0}, "longest_move_of_an_atom_Å": {"HSE06": 0.12, "DD-r²SCAN": 0.12, "HISS": 0.13, "r²SCAN": 0.11}, "part_of_each_relaxation_energy_from_ions_beyond_the_cell_eV": 0.09, "states": [{"charge": 1, "net_spin_μB": 1, "structure_in_HSE06": "One Ti lies 0.85 Å from a 4-fold site of Si, with 4 C at 1.97 to 2.16 Å and 4 Si at 2.49 to 2.57 Å. One Si lies on a 4-fold site of C, with 3 Si at 2.19 to 2.20 Å and 1 Ti at 2.49 Å. Those two atoms are 2.49 Å apart.", "relaxation_energy_eV": {"HSE06": 0.44, "DD-r²SCAN": 0.45, "HISS": 0.5, "r²SCAN": 0.38}, "phonon_energy_meV": {"HSE06": 53, "DD-r²SCAN": 53, "HISS": 54, "r²SCAN": 52}, "Huang_Rhys_factor": {"HSE06": 7.3, "DD-r²SCAN": 7.5, "HISS": 8.4, "r²SCAN": 6.4}}, {"charge": 0, "net_spin_μB": 0, "structure_in_HSE06": "One Ti lies 0.74 Å from a 4-fold site of Si, with 4 C at 1.98 to 2.32 Å and 4 Si at 2.35 to 2.63 Å. One Si lies on a 4-fold site of C, with 3 Si at 2.18 Å and 1 Ti at 2.35 Å. Those two atoms are 2.35 Å apart.", "relaxation_energy_eV": {"HSE06": 0.45, "DD-r²SCAN": 0.46, "HISS": 0.52, "r²SCAN": 0.41}, "phonon_energy_meV": {"HSE06": 53, "DD-r²SCAN": 53, "HISS": 54, "r²SCAN": 52}, "Huang_Rhys_factor": {"HSE06": 7.6, "DD-r²SCAN": 7.8, "HISS": 8.6, "r²SCAN": 6.9}}], "electron_capture": {"reaction": "Si_C–Ti_Si(+1) + e⁻ → Si_C–Ti_Si(0)", "centre": "attractive", "energy_released_eV": {"HSE06": 2.45, "DD-r²SCAN": 2.69, "HISS": 2.78, "r²SCAN": 2.24}, "barrier_on_the_curves_eV": {"HSE06": "over 2.5", "DD-r²SCAN": "over 2.5", "HISS": "over 2.5", "r²SCAN": "over 2.5"}, "Marcus's_barrier_eV": {"HSE06": 2.26, "DD-r²SCAN": "over 2.5", "HISS": "over 2.5", "r²SCAN": 2.16}, "emitted_light_eV": {"HSE06": 2.0, "DD-r²SCAN": 2.22, "HISS": 2.27, "r²SCAN": 1.83}, "its_width_at_0_K_eV": {"HSE06": 0.4, "DD-r²SCAN": 0.41, "HISS": 0.43, "r²SCAN": 0.39}, "absorbed_light_that_frees_the_carrier_eV": {"HSE06": 2.89, "DD-r²SCAN": 3.13, "HISS": 3.28}, "doubts_on_the_cross_section": "In HSE06 the capture releases over three times its relaxation energy, where one vibration gives far too little, and other routes usually take over. An attractive centre often captures much faster through its hydrogen-like states.", "direct_multiphonon_cross_section_at_300_K_cm²": {"HSE06": "under 1e-24", "DD-r²SCAN": "under 1e-24", "HISS": "under 1e-24", "r²SCAN": "under 1e-24"}, "in_HSE06": {"coupling_eV_per_u½Å": 0.015, "coupling_taken_at": "Si_C–Ti_Si(0)", "Sommerfeld_factor_at_300_K": 9.5}}, "hole_capture": {"reaction": "Si_C–Ti_Si(0) + h⁺ → Si_C–Ti_Si(+1)", "centre": "neutral", "energy_released_eV": {"HSE06": 0.69, "DD-r²SCAN": 0.82, "HISS": 0.9, "r²SCAN": 0.36}, "barrier_rests_on_an_extended_curve_in": "HSE06 and DD-r²SCAN", "barrier_on_the_curves_eV": {"HSE06": 0.04, "DD-r²SCAN": 0.08, "HISS": 0.09, "r²SCAN": 0.0}, "Marcus's_barrier_eV": {"HSE06": 0.03, "DD-r²SCAN": 0.07, "HISS": 0.07, "r²SCAN": 0.0}, "emitted_light_eV": {"HSE06": 0.25, "DD-r²SCAN": 0.37, "HISS": 0.4}, "absorbed_light_that_frees_the_carrier_eV": {"HSE06": 1.14, "DD-r²SCAN": 1.28, "HISS": 1.41, "r²SCAN": 0.77}, "doubts_on_the_cross_section": "With the coupling at Si_C–Ti_Si(0) instead, HSE06 gives 5.6e-18 cm².", "direct_multiphonon_cross_section_at_300_K_cm²": {"HSE06": 9.2e-16, "DD-r²SCAN": 4.5e-16, "HISS": 4.2e-16, "r²SCAN": 1.8e-15}, "its_range_among_the_hybrids_in_decades": 0.3, "in_HSE06": {"coupling_eV_per_u½Å": 0.02, "coupling_taken_at": "Si_C–Ti_Si(+1)", "Sommerfeld_factor_at_300_K": 1.0, "coefficient_at_300_K_cm³_per_s": 8.4e-09, "cross_section_cm²": {"150 K": 1.2e-15, "450 K": 8.4e-16}, "its_activation_energy_near_300_K_eV": -0.01}}, "agreement_between_methods": {"the_level_lies": {"in the gap's lower half": "HSE06, DD-r²SCAN, HISS and r²SCAN"}, "the_lower_barrier_on_the_curves_is": {"the hole's": "HSE06, DD-r²SCAN, HISS and r²SCAN"}, "the_electron's_capture_is": {"inverted": "HSE06, DD-r²SCAN, HISS and r²SCAN"}, "the_hole's_capture_is": {"inverted": "HSE06, DD-r²SCAN and HISS", "not inverted": "r²SCAN"}, "range_of_λ_among_the_hybrids_as_percent_of_its_mean": 14}, "atoms_in_HSE06": {"orbital_that_takes_the_carrier": "By Löwdin's projections at x = 0.5 and one k-point, which can make like atoms differ, it has 38% on Si1 (mostly p) and 20% on Ti1 (mostly d), and 4% on the half of the atoms that is furthest from the defect.", "bonds_and_near_distances_that_change_most_Å_from_+1_to_0": ["C4–Ti1 2.164 → 2.320", "Ti1–Si1 2.494 → 2.355", "Si6–Ti1 2.568 → 2.635", "Si5–Ti1 2.567 → 2.634", "Si7–Ti1 2.568 → 2.635", "Si8–C4 1.999 → 1.957"], "columns": "atom | place at x = 0, in Å from the defect's middle | move to x = 1, in Å | moments at x = 0 and 1, in μB", "nearest_atoms": ["Ti1 | 0.00 0.00 -1.25 | 0.00 0.00 0.12 | 0.23 0.00", "Si1 | 0.00 0.00 1.25 | 0.00 0.00 -0.02 | 0.30 0.00", "C1 | 0.00 -1.96 -1.04 | 0.00 -0.03 -0.04 | 0.04 0.00", "C2 | -1.70 0.97 -1.04 | -0.02 0.01 -0.04 | 0.04 0.00", "C3 | 1.70 0.98 -1.05 | 0.02 0.01 -0.04 | 0.04 0.00", "C4 | 0.00 0.00 -3.41 | 0.00 0.00 -0.04 | 0.02 0.00", "Si2 | 0.00 2.00 2.15 | 0.00 -0.03 0.02 | 0.03 0.00", "Si3 | 1.73 -0.99 2.15 | -0.03 0.02 0.02 | 0.03 0.00", "Si4 | -1.74 -1.00 2.15 | 0.03 0.02 0.01 | 0.03 0.00", "Si5 | 0.00 -1.92 -2.95 | 0.00 0.02 -0.01 | 0.02 0.00", "Si6 | -1.67 0.96 -2.95 | 0.02 -0.01 -0.01 | 0.02 0.00", "Si7 | 1.67 0.96 -2.95 | -0.02 -0.01 -0.01 | 0.02 0.00", "Si8 | 0.00 0.00 -5.41 | 0.00 0.00 0.00 | 0.01 0.00"]}, "curves_in_HSE06": {"columns": "x | Q in u½Å | the cell's energy in eV above its own minimum, of Si_C–Ti_Si(+1) | of Si_C–Ti_Si(0). Brackets mark a point that the curve leaves out, as one charge's electrons are changing their state there or before it, and a dash one that wasn't obtained.", "points": ["-2.46 | -2.57 | 2.625 | 4.448", "-1.85 | -1.93 | 1.419 | 2.974", "-1.24 | -1.30 | 0.615 | 1.827", "-0.62 | -0.65 | 0.148 | 0.951", "0.00 | 0.00 | 0.000 | 0.363", "0.25 | 0.26 | 0.022 | 0.205", "0.50 | 0.52 | 0.089 | 0.091", "0.75 | 0.78 | 0.199 | 0.023", "1.00 | 1.04 | 0.349 | 0.000", "1.62 | 1.69 | (0.790) | 0.144", "2.26 | 2.36 | – | 0.610", "2.89 | 3.02 | – | 1.416", "3.52 | 3.68 | – | 2.622"]}, "host_crystal": {"primitive_cell_Å": ["3.0779 0.0000 0.0000", "-1.5390 2.6655 0.0000", "0.0000 0.0000 10.0772"], "supercell_matrix": [[0, 4, 0], [2, -1, -1], [-5, -2, 0]], "nearest_image_Å": 12.3, "means_over_directions_in_r²SCAN": {"optical_permittivity": 6.64, "static_permittivity": 10.0, "mean_longitudinal_optical_phonon_meV": 121}, "masses_of_one_band_and_valley_in_HSE06": {"electron": {"density_of_states": 0.35, "harmonic_mean": 0.34}, "hole": {"density_of_states": 1.6, "harmonic_mean": 0.68}}}, "run_times": ["HSE06 relaxation and search for lower electronic states in our DFT code, 3 runs (160 atoms): 21 to 27 s each on one H100.", "HSE06 in our DFT code: both charges' relaxations, the points of both curves, and the searches for lower electronic states (160 atoms): 167 s on one H100.", "HSE06 relaxation of the perfect supercell, and band edges in the primitive cell, in our DFT code (160 atoms): 12 s on one H200.", "HSE06 electron–phonon couplings with the band edges in our DFT code (160 atoms): 94 s on one H100.", "DD-r²SCAN in our DFT code: both charges' relaxations, the points of both curves, and the searches for lower electronic states (160 atoms): 208 s on one H100.", "DD-r²SCAN relaxation of the perfect supercell, and band edges in the primitive cell, in our DFT code (160 atoms): 15 s on one H100.", "HISS in our DFT code: both charges' relaxations, the points of both curves, and the searches for lower electronic states (160 atoms): 278 s on one H100.", "HISS relaxation of the perfect supercell, and band edges in the primitive cell, in our DFT code (160 atoms): 33 s on one H200.", "r²SCAN in our DFT code: both charges' relaxations, the points of both curves, and the searches for lower electronic states (160 atoms): 770 s on 32 vCPUs (Intel Xeon 6975P-C).", "r²SCAN relaxation of the perfect supercell, and band edges in the primitive cell, in our DFT code (160 atoms): 17 s on 32 vCPUs (AMD EPYC)."]}